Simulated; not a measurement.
{"formula": "UBr4Cl", "space_group": "P-1", "property": "effective masses", "method": {"name": "r²SCAN+rVV10 without spin–orbit coupling or phonons, as the bare bands' conductivity masses, averaged over each edge's carriers at 300 K", "program": "The DFT code and BoltzTraP2 26.3.1"}, "notes": ["A carrier's mass is the harmonic mean over directions.", "The distance to the next band is the least at one k-point, among the states within 0.1 eV of the edge.", "The moments are held in their order, which a real crystal may have lost at 300 K. Another order, even of nearly the same energy, can halve or double a heavy mass.", "Values are capped at 50 mₑ. A heavier mass is only rough, and the interpolation's noise can make it far too light.", "In reality an actinide's 5f bands are much changed by spin–orbit coupling and by correlation, which are left out, so the figures for any edge that is made of them are only a rough guide.", "The remaining notes are on the crystal's structure and ground state.", "A partly filled 5f shell has several states in r²SCAN, and a calculation can end in one that is up to 0.1 eV per atom above the lowest, with another gap and another ranking of the magnetic orders.", "The ground state's moments on uranium are the spins alone, without the orbital moments that spin–orbit coupling brings. The real moments on uranium, and their order, may be quite different, or they may vanish.", "r²SCAN puts the filled 5f levels of uranium too high and the empty ones too low, so the real gap may be much wider than r²SCAN's, as it was by 1.5 to 2 eV in our tests of three dioxides.", "With spin–orbit coupling a gap in r²SCAN+rVV10 is usually too narrow, so it needn't be nearer the real one than the gap without.", "r²SCAN+rVV10 can choose the wrong magnetic order, or give one to a crystal that really has none."], "caution": "Some of these results are doubtful; see the notes after them.", "structure": {"cell": {"a": 6.528, "b": 7.238, "c": 10.113, "alpha": 107.82, "beta": 90.89, "gamma": 115.56}, "sites": [["U", "2i", 0.1054, 0.2184, 0.2156], ["Br", "2i", 0.0794, 0.806, 0.5585], ["Br", "2i", 0.2677, 0.1921, 0.9531], ["Br", "2i", 0.3179, -0.002, 0.255], ["Br", "2i", 0.4731, 0.5928, 0.3387], ["Cl", "2i", 0.1087, 0.6017, 0.8476]], "relaxed_in": "r²SCAN+rVV10", "starting_structure": "a calculated one from the Open Quantum Materials Database"}, "values": {"electron_mass_mₑ": "over 50", "electron_masses_by_direction_mₑ": {"at 17° from c": "over 50", "at 25° from the normal to the bc plane": "over 50", "at 14° from [1−10]": "over 50"}, "electron_density_of_states_mass_mₑ": 21, "effective_density_of_conduction_states_at_300_K_per_cm3": 2.4e+21, "distance_to_the_next_conduction_band_of_its_spin_eV": 0.0, "hole_mass_mₑ": "over 50", "hole_masses_by_direction_mₑ": {"along a": "over 50", "along c": "over 50", "normal to the ac plane": "over 50"}, "hole_density_of_states_mass_mₑ": 26, "effective_density_of_valence_states_at_300_K_per_cm3": 3.4e+21, "distance_to_the_next_valence_band_of_its_spin_eV": 0.0}, "ground_state": {"method": "r²SCAN+rVV10", "program": "dft", "energy_above_hull_meV_per_atom": 2, "magnetic_order": "antiferromagnetic"}, "notes_on_the_results": {"notes": ["Electrons: 130 mₑ at 17° from c, 190 at 25° from the normal to the bc plane and 470 at 14° from [1−10], with a harmonic mean of 200. Their density-of-states mass, with all bands and valleys, is 20.7 mₑ. At the edge's own wavevector, the next band of its spin lies 0.03 eV higher. Among the states within 0.1 eV of the edge, that vertical distance falls to zero.", "Holes: 380 mₑ along a, 13000 along c and over 100000 normal to the ac plane, with a harmonic mean of 1100. Their density-of-states mass, with all bands and valleys, is 26.2 mₑ. At the edge's own wavevector, the next band of its spin lies 0.01 eV lower. Among the states within 0.1 eV of the edge, that vertical distance falls to zero.", "The gap of these bands, 1.33 eV, is well under HSE06's, 2.65, so their edges may be other states than the real ones, or have other shapes.", "The magnetic cell is twice as large as the crystal's primitive cell. That folds the bands, so the next band can be the same one, brought from another wavevector."], "on_the_method": {"known_error": "We have no test on magnets or on crystals of molecules or on bands as narrow as its electrons' and holes', whose masses depend strongly on the functional, and whose real carriers often hop as small polarons."}}, "run_times": {"this_property": ["r²SCAN+rVV10 single point with band energies, 6 runs (24 atoms, 60 k-points, spin-polarised): from 64 s (bands at 38 k-points) to 2.3 min (bands at 160 k-points) on 16 vCPUs (Intel Xeon), summing to 11 min.", "BoltzTraP2, band interpolation and Boltzmann transport (24 atoms, 24 bands, 45 irreducible k-points): 5 s on 4 vCPUs (AMD EPYC).", "Together these used 2.8 vCPU-hours."]}}